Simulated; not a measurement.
{"formula": "Ba2Cd(BO3)2", "space_group": "C2/m", "property": "lattice thermal conductivity", "of": {"temperature_K": 600}, "method": {"name": "the phonons' Boltzmann equation with three-phonon, four-phonon and isotope scattering, and wave-like tunnelling between branches, on forces from r²SCAN", "program": "The DFT code, phono3py 4.13 and FourPhonon 1.3, with our own scripts for the force constants", "known_error": "In our test of r²SCAN near 300 K on 7 crystals with such strongly damped phonons, it was typically a factor of 1.4 from the measured value, and mostly too low."}, "notes": ["The crystal is taken as perfectly ordered, and any mixing of its elements on one kind of site, as in a solid solution, would usually lower the conductivity, and greatly if their masses differ widely.", "The conductivity is a mean over directions, for the perfect lattice as it is at 0 K, whether or not that survives to this temperature.", "The force constants were fitted to the forces in 128 randomly displaced supercells, with Born charges found by perturbation theory with r²SCAN.", "The strongest bonds set the cubic forces' share, which says little of a loosely held atom.", "The carriers' medians are weighted by the heat that each mode carries, and that of the free path needn't be the product of the other two. These medians follow whichever modes still carry the heat, so more scattering can raise them.", "Branches are counted from the lowest at each wavevector.", "The phonons' mesh has 810 wavevectors, and a listed mode's share of the heat is that of all its equivalent wavevectors together. The modes nearest Γ also stand for the longer waves that the mesh misses, so their shares, and those of the lowest frequencies, depend on the mesh. The four-phonon rates are sampled at random, so the lifetime and share of a mode that is scattered mostly that way can be far off.", "Tunnelling between branches is in the conductivity, and is left out of the shares of the heat and of the medians.", "An element's sites are numbered in the order in which the structure lists them.", "Wavevectors q are in the reciprocal axes of the conventional cell.", "The remaining notes are on the crystal's structure and ground state.", "The gap in r²SCAN is typically 20 to 30% too narrow, by our tests."], "caution": "Some of these results are doubtful; see the notes after them.", "structure": {"cell": {"a": 9.696, "b": 5.375, "c": 6.561, "beta": 118.63}, "sites": [["Ba", "4i", 0.2106, 0, 0.687], ["Cd", "2a", 0, 0, 0], ["B", "4i", 0.4396, 0, 0.241], ["O", "4i", 0.2816, 0, 0.1732], ["O", "8j", 0.0213, 0.278, 0.2741]], "relaxed_in": "r²SCAN", "starting_structure": "a calculated one from the Materials Project"}, "values": {"conductivity_W_per_m_K": 1.3, "conductivity_by_axis_W_per_m_K": {"a": 1.4, "b": 1.5, "c": 1.1}, "principal_conductivities_W_per_m_K": [1.1, 1.4, 1.5], "isotopically_pure_conductivity_W_per_m_K": 1.4, "conductivity_in_100_nm_grains_W_per_m_K": 1.2, "conductivity_by_axis_within_one_100_nm_grain_W_per_m_K": {"a": 1.3, "b": 1.4, "c": 1.0}, "frequency_below_which_heat_is_carried_in_100_nm_grains_cm-1": {"50%": 55, "90%": 262}, "percent_of_heat_by_the_lowest_three_branches_in_100_nm_grains": 67, "lattice_thermal_diffusivity_mm2_per_s": 0.5, "isochoric_heat_capacity_MJ_per_m3_K": 2.67, "heat_carriers": {"median_free_path_nm": 8.4, "median_speed_km_per_s": 2.3, "median_lifetime_ps": 2.7, "percent_of_heat_capacity_that_carries_half_the_heat": 0.71}, "frequency_below_which_heat_is_carried_cm-1": {"50%": 48, "90%": 235}, "percent_of_heat_by_frequency_cm-1": {"0 to 50": 51, "50 to 100": 24, "100 to 150": 9, "150 to 200": 2, "200 to 250": 3, "250 to 300": 3, "300 to 350": 2, "over 350": 5}, "percent_of_heat_by_branch": {"1": 28, "2": 20, "3": 23, "4": 2, "5": 3, "6": 3, "7 to 33": 22}, "modes_that_carry_the_most_heat": [{"branch": 3, "at": "q = (0, 1/9, 0)", "equivalent_wavevectors": 2, "frequency_cm-1": 42, "speed_km_per_s": 5.9, "lifetime_ps": 8.4, "percent_of_heat": 4.0}, {"branch": 3, "at": "q = (0, 1/9, 1/9)", "equivalent_wavevectors": 4, "frequency_cm-1": 47, "speed_km_per_s": 5.3, "lifetime_ps": 6.1, "percent_of_heat": 3.8}, {"branch": 3, "at": "q = (0, 0, 1/9)", "equivalent_wavevectors": 2, "frequency_cm-1": 27, "speed_km_per_s": 4.1, "lifetime_ps": 13, "percent_of_heat": 2.6}, {"branch": 1, "at": "q = (1/5, 0, 0)", "equivalent_wavevectors": 2, "frequency_cm-1": 18, "speed_km_per_s": 2.6, "lifetime_ps": 24, "percent_of_heat": 2.2}, {"branch": 2, "at": "q = (0, 0, 1/9)", "equivalent_wavevectors": 2, "frequency_cm-1": 13, "speed_km_per_s": 2.3, "lifetime_ps": 35, "percent_of_heat": 2.1}, {"branch": 1, "at": "q = (1/5, 1/9, −1/9)", "equivalent_wavevectors": 4, "frequency_cm-1": 23, "speed_km_per_s": 2.5, "lifetime_ps": 14, "percent_of_heat": 2.0}, {"branch": 1, "at": "q = (0, 0, 1/9)", "equivalent_wavevectors": 2, "frequency_cm-1": 12, "speed_km_per_s": 2.0, "lifetime_ps": 43, "percent_of_heat": 1.9}, {"branch": 3, "at": "q = (1/5, 1/9, −1/9)", "equivalent_wavevectors": 4, "frequency_cm-1": 54, "speed_km_per_s": 5.1, "lifetime_ps": 2.8, "percent_of_heat": 1.7}], "heat_capacity_weighted_anharmonic_linewidth_percent_of_frequency": 7.5, "cubic_forces_at_classical_thermal_displacements_percent_of_harmonic": 21, "four_phonon_percent_of_heat_carrying_phonons_scattering": 18, "tunnelling_percent_of_conductivity": 28}, "ground_state": {"method": "r²SCAN", "program": "dft", "energy_above_hull_meV_per_atom": 0, "magnetic_order": "none"}, "notes_on_the_results": {"notes": ["The direction of the lowest principal value lies 8° from the normal to a and b.", "The conductivity would be 18% higher without four-phonon scattering, and unchanged in the relaxation-time approximation.", "Our own correction for the longest sound waves, which phono3py's mesh samples poorly, gives 10% of the conductivity.", "The grains' walls are taken to scatter every phonon. The conductivity in grains includes 0.38 W/(m K) of tunnelling, which was calculated again with the walls' scattering added to the modes' widths. The values by axis within one grain include tunnelling.", "Tunnelling isn't calculated again for the mean values without four-phonon scattering and with one isotope of each element, but is held at 0.38 W/(m K).", "By the fitted force constants, the lowest optical mode at Γ is 84 cm⁻¹, moving the atoms mostly along c, with 78% of its kinetic energy on Ba and 19% on O (12% on O1); and the lowest mode of the waves that double the cell, at q = (0, 0, 1/2), is 40 cm⁻¹, with 49% of its kinetic energy on Ba, 24% on O (14% on O1 and 10% on O2) and 23% on Cd. Under 40 cm⁻¹ the fit can be off by tens of cm⁻¹, and can hide a weak instability. A mode can be low because its atoms are heavy, so these shares needn't show which atom is held most loosely.", "At 600 K its phonons are strongly damped. Heat then also shifts their frequencies, which is left out, and can change the value by a third or more.", "A separate calculation of its harmonic spectrum, by frozen waves, found no imaginary mode at its own wavevectors."]}, "run_times": {"this_property": ["Drawing of randomly displaced supercells: 2 s on 4 vCPUs (AMD EPYC).", "r²SCAN single point, 118 runs: from 10 s (33 atoms, 6 k-points) to 23 s (55 atoms, 6 k-points) on 4 vCPUs (AMD EPYC), summing to 32 min.", "r²SCAN single point, 14 runs (55 atoms): from 5 s to 11 s (both of those: 2×2×2 k-mesh) on 16 vCPUs (AMD EPYC), summing to 2.0 min.", "r²SCAN DFPT permittivity and Born charges with their ground state (11 atoms, 60 k-points, further k-points of its own for the field's response): 8 s on 16 vCPUs (AMD EPYC).", "phono3py and FourPhonon, phonon Boltzmann transport with three-phonon scattering and randomly sampled four-phonon processes, after a fit of force constants to given forces (11 atoms, 810 three-phonon q-points): 5.7 min on 16 vCPUs (AMD EPYC).", "Together these used 4.2 vCPU-hours."]}}